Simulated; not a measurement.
{"formula": "Pd(NO3)2", "space_group": "P2_1/c", "property": "point defect", "of": {"defect": "C on O's site", "site": ["O", "4e", 0.3315, 0.1919, 0.9614]}, "method": {"name": "HSE06 supercell at one k-point, with the atoms held where r²SCAN+rVV10 left them after a search in PBEsol, and corrected for its size", "program": "VASP 6.6.1, with our DFT code for the band gap and the permittivities, and pydefect 0.10.1 for the correction", "known_error": "Only two deep acceptors' levels were checked, which were 0.06 and 0.13 eV deeper than measured."}, "notes": ["Charges from +2 to −2 were calculated, in a supercell of 72 atoms whose images lie 10.1 Å apart. There, at one mean-value k-point, away from Γ, VASP relaxed 17 defect structures with PBEsol, and then, with r²SCAN+rVV10, the best at each charge that the defect held. A relaxation stops, often at its first step in the second functional, once it is predicted to gain under 4 meV more in the first or 8 meV in the second, and that gain is counted. One that runs out of steps may have up to 50 meV left. The size correction (after Kumagai and Oba) uses a static permittivity of 3.7 to 6.5 by axis. Of three sites it is on the one that is lowest at a charge of −2, by 0.04 and 0.63 eV in PBEsol. Its other charges were started only there, and on another site its levels may differ.", "Only the nearest neighbours are listed, so longer bonds may be left out.", "In such a compound of Pd, HSE06's gap may be too wide as well as too narrow, and the levels' depths err with it.", "The remaining notes are on the crystal's structure and ground state.", "In our tests on compounds of Rh, Ir, Pd, Pt or Au with oxygen or a halogen, the gap in r²SCAN+rVV10 was typically 30 to 50% narrower than HSE06's, which may itself be too wide."], "caution": "Some of these results are doubtful; see the notes after them.", "values": {"host_band_gap_eV": 3.54, "stable_charges": [1, 0, -1], "transition_levels": [{"charges": "+1/0", "above_valence_band_eV": 0.32, "below_conduction_band_eV": 3.22}, {"charges": "0/-1", "above_valence_band_eV": 2.14, "below_conduction_band_eV": 1.4}]}, "structure": {"cell": {"a": 4.61, "b": 5.93, "c": 8.138, "beta": 108.53}, "sites": [["Pd", "2a", 0, 0, 0], ["N", "4e", 0.2939, 0.1848, 0.328], ["O", "4e", 0.031, 0.1935, 0.2099], ["O", "4e", 0.3315, 0.1919, 0.9614], ["O", "4e", 0.5015, 0.0684, 0.3171]], "relaxed_in": "r²SCAN+rVV10", "starting_structure": "a calculated one from the Materials Project"}, "ground_state": {"method": "r²SCAN+rVV10", "program": "our DFT code", "energy_above_hull_meV_per_atom": 0, "magnetic_order": "none"}, "notes_on_the_results": {"notes": ["VASP then ran HSE06 on five of the defect's structures and on the perfect cell, with the atoms held. Those are the states that were stable in r²SCAN or might become so, and the hybrid hasn't tested any other charge. The valence-band top is the perfect cell's highest level, moved by r²SCAN's step from its k-point to the true top, and the gap of 3.5 eV is HSE06's by our DFT code.", "As the Fermi level rises through the gap, the defect's charge goes from +1 to 0, then −1. (+1/0) lies 0.32 eV above the valence-band top and 3.22 eV below the conduction-band bottom. (0/−1) lies 2.14 eV above the valence-band top and 1.40 eV below the conduction-band bottom.", "Counting from the valence-band top, the study from r²SCAN+rVV10's energies, in the same gap, has (+1/0) at 0.86 eV; (0/−1) at 2.14 eV.", "At a charge of −1, with one unpaired electron and 66% of the atoms' spin on one C and one Pd, it has 1 N at 1.31 Å and 1 Pd at 1.90 Å, where O had 1 N at 1.27 Å and 1 Pd at 2.01 Å. At a charge of 0, it has 1 N at 1.33 Å and 1 Pd at 1.85 Å, where O had 1 N at 1.27 Å and 1 Pd at 2.01 Å, and lies 0.4 Å off the site. At a charge of +1, with one unpaired electron and 69% of the atoms' spin on one C and one O, it has 1 N at 1.36 Å and 1 Pd at 1.93 Å, where O had 1 N at 1.27 Å and 1 Pd at 2.01 Å, and lies 0.5 Å off the site.", "At a charge of +1, HSE06 leaves a force of 1.0 eV/Å, net of any in the perfect cell, on an atom, so that state might gain up to some tenths of an eV by relaxing.", "Not every starting structure settled in the search for a distortion that traps a hole at a charge of −2, so a lower state at a charge of −1 may have been missed."]}, "run_times": {"this_property": ["Our DFT code, r²SCAN single point (18 atoms, 54 k-points): 7 s on 4 vCPUs (AMD EPYC).", "Our DFT code, r²SCAN single point (18 atoms, 200 k-points): 8 s on 16 vCPUs (AMD EPYC).", "Our DFT code, r²SCAN single point with band energies (18 atoms, 54 k-points, bands at 101 k-points): 7 s on 16 vCPUs (AMD EPYC).", "Our DFT code, r²SCAN single point with band energies, 2 runs (18 atoms): 6 s (54 k-points, bands at 11 k-points) and 11 s (96 k-points, bands at 4 k-points) on 4 vCPUs (AMD EPYC).", "Our DFT code, HSE06 single point with band energies (18 atoms, 54 k-points, bands at 1 k-point): 55 s on 16 vCPUs (AMD EPYC).", "Our DFT code, r²SCAN DFPT Γ-point phonons, permittivity and Born charges with their ground state (18 atoms, 72 k-points, further k-points of its own for the field's response): 49 s on 16 vCPUs (AMD EPYC).", "pydefect, finite-size charge corrections, 22 runs: 2 to 5 s each on 4 vCPUs (AMD EPYC), summing to 56 s.", "Its runs, timed or not, include those on the perfect crystal, and the semilocal search for the defect's structures."]}}